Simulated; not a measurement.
{"material": "amorphous Ga₃₇Mg₂₉In₂₈Sn₆ oxide", "family": "amorphous oxide semiconductors", "design": {"base": "Ga", "second": "Sn", "second_percent": 6, "third": "In", "third_percent": 28, "fourth": "Mg", "fourth_percent": 29}, "nominal_atomic_percent": {"Ga": 15.51, "In": 11.74, "Mg": 12.16, "O": 58.07, "Sn": 2.52}, "method": "One cell of this glass, which learned potentials quenched from the melt and DFT then relaxed. One cell's values scatter about the glass's. Springs kept the hot anions from pairing. So fast a quench leaves more disorder than a real glass has, and the composition may really crystallise or unmix. VASP then calculated the cells in r²SCAN+rVV10 at one k-point, without spin. A learned potential proposes how the ions follow a strain or a field, and directions in which it slides are pinned. That can leave one cell's modulus a fifth too high. The moduli are Voigt's averages, an upper bound. Neighbours are counted within 1.32 times the cation's usual distance to its three nearest anions, and their means are over the cations. The mean bond length averages each kind of bond's median. The formation energy is from the elements' crystals and molecules, with no correction. The electrons' responses are plain r²SCAN's. The spectrum is of independent electrons on a finer mesh, with the empty bands raised by HSE06's shift. Tauc's line is fitted where α is 30,000 to 200,000 per cm, and no gap is given where it ends well below the cells' lowest transitions. The index is at 633 nm, from ε∞ in a finite field, with that spectrum's dispersion.", "check_against_measurements": {"summary": "Against measurements on dense films and bulk glasses of oxides and oxynitrides, this method's mean error, and its root-mean-square error in a change, were: density 1% low and 5% (45 cases); Young's modulus 18% low and 21% (29 cases); index 1% high and 3% (34 cases); dielectric constant κ 3% low and 37% (76 cases); Tauc gap 13% low and 23% (31 cases, and 1 with no value). Over amorphous materials of all sorts, they were 1% high and 2% for 50 bond lengths, and 1% high and 13% for 53 coordination numbers. No formation energy or thermal conductivity was compared.", "properties": {"density": {"bar": "met", "least_change_taken_as_resolved": "12%"}, "Young's modulus": {"bar": "missed, with an error in a change of 21% (23% among films), against a bar of 11% and 64% for predicting no change", "least_change_taken_as_resolved": "26%"}, "refractive index": {"bar": "missed, with an error in a change of 4.1% among films, against a bar of 3.5% and 19% for predicting no change", "least_change_taken_as_resolved": "7%"}, "dielectric constant κ": {"bar": "missed, with an error in a change of 37% (45% among films), against a bar of 15% and 90% for predicting no change", "least_change_taken_as_resolved": "57%"}, "mean bond length": {"bar": "missed, with an error in a change of 2.7% among films, against a bar of 2% and 22% for predicting no change", "least_change_taken_as_resolved": "4%"}, "mean coordination number": {"bar": "missed, with an error in a change of 13% (15% among films), against a bar of 10% and 69% for predicting no change", "least_change_taken_as_resolved": "17%"}}}, "atoms_in_the_cell": {"Ga": 14, "In": 12, "Mg": 12, "O": 57, "Sn": 3}, "density_g_per_cm3": 5.499, "youngs_modulus_gpa": 130.865, "mean_coordination": 5.22, "mean_bond_length_angstrom": 2.044, "formation_energy_ev_per_atom": -2.135, "bulk_modulus_gpa": 114.836, "shear_modulus_gpa": 49.946, "failures": [], "structure_from_the_learned_potential": {"cubic_cell_side_angstrom": 10.598, "positions_angstrom": {"Ga": [[9.515, 4.459, 2.018], [8.491, 6.567, 9.859], [6.587, 3.373, 6.544], [6.447, 4.314, 0.391], [3.95, 2.097, 0.883], [0.963, 6.178, 7.488], [9.123, 4.302, 8.478], [6.72, 1.588, 4.186], [1.336, 0.447, 5.694], [1.81, 2.353, 3.656], [0.91, 6.923, 1.772], [0.852, 5.47, 4.785], [5.678, 6.881, 9.408], [6.049, 8.456, 6.72]], "In": [[1.446, 3.115, 7.284], [0.486, 9.036, 9.728], [3.268, 4.927, 2.453], [8.411, 7.755, 1.825], [3.783, 5.015, 5.589], [6.566, 4.987, 3.58], [0.426, 8.319, 4.724], [9.444, 0.024, 3.182], [3.117, 8.98, 7.543], [9.451, 3.256, 5.395], [5.841, 0.875, 8.731], [9.663, 1.154, 8.714]], "Mg": [[6.696, 8.853, 4.009], [1.362, 4.001, 10.33], [2.332, 0.909, 9.2], [2.575, 6.621, 9.933], [3.524, 7.892, 4.343], [4.184, 3.778, 8.722], [4.035, 1.558, 6.219], [7.887, 9.232, 9.184], [3.985, 0.111, 3.217], [5.406, 7.046, 1.838], [10.497, 1.618, 1.134], [8.572, 6.679, 6.838]], "O": [[7.759, 8.269, 5.839], [5.76, 2.396, 0.403], [0.075, 3.484, 1.055], [10.476, 3.114, 8.835], [4.273, 6.153, 3.823], [5.913, 2.854, 8.187], [10.261, 10.213, 5.246], [2.166, 9.238, 5.613], [2.297, 6.358, 6.034], [5.693, 1.041, 2.794], [10.048, 8.65, 2.893], [5.5, 10.184, 10.506], [7.393, 9.54, 2.15], [4.781, 7.692, 7.847], [7.699, 4.32, 1.901], [0.429, 0.54, 10.174], [4.288, 7.421, 0.046], [1.671, 8.194, 0.71], [6.805, 9.969, 7.574], [8.05, 4.697, 9.91], [1.327, 0.986, 7.504], [4.005, 0.385, 7.753], [6.923, 6.972, 0.376], [2.986, 2.64, 9.936], [2.031, 5.02, 8.715], [0.688, 2.22, 5.289], [7.809, 0.611, 9.794], [1.56, 7.692, 8.428], [3.265, 0.454, 1.372], [7.622, 3.169, 4.406], [6.947, 7.038, 3.204], [2.912, 1.069, 4.649], [9.786, 6.077, 8.479], [7.332, 7.312, 8.432], [2.678, 9.667, 9.516], [4.193, 8.761, 2.55], [9.192, 8.287, 10.382], [5.268, 5.101, 9.624], [3.108, 2.871, 2.3], [5.835, 4.824, 5.618], [8.626, 1.366, 1.825], [2.201, 4.2, 4.227], [5.076, 8.86, 5.204], [8.205, 4.378, 6.868], [9.537, 9.681, 8.056], [5.816, 1.852, 5.72], [0.642, 1.134, 2.849], [5.273, 4.981, 1.781], [1.512, 6.891, 3.53], [9.831, 6.228, 1.381], [0.315, 4.569, 6.452], [8.747, 1.595, 6.836], [10.332, 6.856, 5.917], [10.006, 4.655, 3.837], [3.461, 3.344, 6.879], [2.015, 5.553, 0.941], [7.729, 0.051, 4.537]], "Sn": [[6.884, 0.636, 1.106], [8.5, 10.208, 6.368], [3.674, 9.262, 0.612]]}}, "structure_relaxed_by_dft": {"cubic_cell_side_angstrom": 10.573, "positions_angstrom": {"Ga": [[9.477, 4.428, 1.998], [8.514, 6.543, 9.869], [6.572, 3.368, 6.549], [6.424, 4.305, 0.387], [3.943, 2.1, 0.888], [0.962, 6.16, 7.47], [9.11, 4.29, 8.457], [6.695, 1.586, 4.176], [1.329, 0.441, 5.669], [1.801, 2.347, 3.635], [0.875, 6.928, 1.756], [0.835, 5.452, 4.773], [5.681, 6.872, 9.383], [6.034, 8.446, 6.7]], "In": [[1.45, 3.1, 7.275], [0.491, 9.021, 9.7], [3.234, 4.948, 2.457], [8.38, 7.737, 1.826], [3.769, 5.015, 5.594], [6.539, 4.985, 3.577], [0.428, 8.286, 4.714], [9.423, 0.007, 3.172], [3.11, 8.956, 7.516], [9.419, 3.246, 5.38], [5.821, 0.874, 8.716], [9.643, 1.154, 8.701]], "Mg": [[6.665, 8.839, 3.996], [1.374, 3.987, 10.312], [2.342, 0.901, 9.166], [2.585, 6.599, 9.898], [3.517, 7.884, 4.333], [4.173, 3.772, 8.7], [4.026, 1.549, 6.195], [7.88, 9.206, 9.163], [3.963, 0.108, 3.208], [5.381, 7.034, 1.829], [10.5, 1.592, 1.132], [8.54, 6.647, 6.817]], "O": [[7.741, 8.247, 5.816], [5.752, 2.393, 0.4], [0.114, 3.459, 1.085], [10.469, 3.106, 8.832], [4.268, 6.148, 3.833], [5.907, 2.858, 8.198], [10.227, 10.173, 5.225], [2.164, 9.212, 5.581], [2.294, 6.364, 6.028], [5.664, 1.04, 2.778], [10.036, 8.599, 2.868], [5.484, 10.163, 10.484], [7.371, 9.524, 2.149], [4.765, 7.663, 7.821], [7.661, 4.3, 1.901], [0.448, 0.542, 10.145], [4.283, 7.411, 0.048], [1.667, 8.205, 0.719], [6.793, 9.951, 7.564], [8.036, 4.672, 9.893], [1.311, 0.971, 7.487], [3.99, 0.389, 7.732], [6.911, 6.956, 0.382], [2.979, 2.633, 9.9], [2.041, 4.999, 8.693], [0.671, 2.21, 5.258], [7.8, 0.609, 9.773], [1.56, 7.676, 8.409], [3.242, 0.459, 1.372], [7.595, 3.171, 4.392], [6.924, 7.026, 3.205], [2.915, 1.07, 4.632], [9.781, 6.063, 8.469], [7.332, 7.297, 8.416], [2.682, 9.64, 9.485], [4.183, 8.737, 2.553], [9.18, 8.29, 10.372], [5.243, 5.093, 9.598], [3.082, 2.889, 2.286], [5.814, 4.814, 5.614], [8.619, 1.371, 1.823], [2.198, 4.19, 4.235], [5.051, 8.868, 5.19], [8.186, 4.393, 6.846], [9.525, 9.657, 8.032], [5.813, 1.833, 5.732], [0.663, 1.071, 2.838], [5.239, 4.973, 1.78], [1.502, 6.856, 3.512], [9.779, 6.197, 1.319], [0.314, 4.547, 6.444], [8.725, 1.602, 6.82], [10.285, 6.826, 5.888], [9.966, 4.639, 3.817], [3.462, 3.328, 6.86], [1.994, 5.556, 0.923], [7.71, 0.049, 4.524]], "Sn": [[6.875, 0.645, 1.099], [8.482, 10.183, 6.353], [3.658, 9.243, 0.613]]}}, "run_times": ["melt and quench on the learned potential PET-MAD-S 1.6, 6 runs (98 to 100 atoms): 1,913 to 3,875 s each on 16 vCPUs (AMD EPYC, Intel Xeon).", "r²SCAN+rVV10 relaxation in VASP, 6 runs (98 to 100 atoms): 2,671 to 5,003 s each on 16 vCPUs (AMD EPYC, Intel Xeon).", "r²SCAN response to a field in VASP, 4 runs (98 to 100 atoms): 1,579 to 2,503 s each on 16 vCPUs (AMD EPYC, Intel Xeon).", "r²SCAN+rVV10 force constants in VASP, 4 runs (98 to 100 atoms): 1,246 to 1,952 s each on 16 vCPUs (AMD EPYC, Intel Xeon).", "r²SCAN+rVV10 elastic constants in VASP, 6 runs (98 to 100 atoms): 1,739 to 2,722 s each on 16 vCPUs (AMD EPYC, Intel Xeon).", "HSE06 levels in VASP, 4 runs (98 to 100 atoms): 179 to 387 s each on 16 vCPUs (AMD EPYC, Intel Xeon).", "r²SCAN optical spectrum in VASP, 4 runs (98 to 100 atoms): 1,092 to 1,839 s each on 16 vCPUs (AMD EPYC, Intel Xeon)."]}